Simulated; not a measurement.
{"formula": "LiAcMgSe3", "space_group": "P2_1/m", "property": "effective masses", "method": {"name": "r²SCAN without spin–orbit coupling or phonons, as the bare bands' conductivity masses, averaged over each edge's carriers at 300 K", "program": "The DFT code and BoltzTraP2 26.3.1", "known_error": "In our tests against HSE06 with spin–orbit coupling, r²SCAN's mean masses were 8% off for the electrons of 12 semiconductors and 13% off for the holes of nine, which were mostly too light."}, "notes": ["A carrier's mass is the harmonic mean over directions.", "The distance to the next band is the least at one k-point, among the states within 0.1 eV of the edge.", "Spin–orbit coupling on its heavy atoms can change the masses markedly.", "Coordinates of k are in the reciprocal axes of the conventional cell.", "The remaining notes are on the crystal's structure and ground state.", "The gap in r²SCAN is typically 20 to 30% too narrow, by our tests."], "values": {"electron_mass_mₑ": 0.59, "electron_masses_by_direction_mₑ": {"along b": 0.38, "at 4° from a": 0.44, "at 4° from the normal to the ab plane": 6.7}, "electron_density_of_states_mass_mₑ": 1.2, "effective_density_of_conduction_states_at_300_K_per_cm3": 3.3e+19, "conduction_bottom_at": "near k = (0.02, 0, 0.22)", "distance_to_the_next_conduction_band_eV": 0.17, "hole_mass_mₑ": 0.93, "hole_masses_by_direction_mₑ": {"along [101]": 0.39, "along b": 2.0, "at 5° from [10−1]": 5.5}, "hole_density_of_states_mass_mₑ": 1.7, "effective_density_of_valence_states_at_300_K_per_cm3": 5.4e+19, "valence_top_at": "Γ", "distance_to_the_next_valence_band_eV": 0.18}, "structure": {"cell": {"a": 8.161, "b": 4.162, "c": 8.996, "beta": 105.68}, "sites": [["Li", "2e", 0.0984, 0.25, 0.0972], ["Mg", "2e", 0.6676, 0.25, 0.6515], ["Ac", "2e", 0.2043, 0.25, 0.7429], ["Se", "2e", 0.1014, 0.25, 0.3703], ["Se", "2e", 0.5546, 0.25, 0.3432], ["Se", "2e", 0.7715, 0.25, 0.9789]], "relaxed_in": "r²SCAN", "starting_structure": "a calculated one from the Alexandria database"}, "ground_state": {"method": "r²SCAN", "program": "dft", "energy_above_hull_meV_per_atom": 47, "magnetic_order": "none"}, "run_times": {"this_property": ["r²SCAN single point with band energies, 6 runs (12 atoms, 36 k-points): from 15 s (bands at 56 k-points) to 48 s (bands at 320 k-points) on 16 vCPUs, summing to 2.7 min.", "r²SCAN single point with band energies (12 atoms, 36 k-points, bands at 1 k-point): 9 s on 4 vCPUs (AMD EPYC).", "BoltzTraP2, band interpolation and Boltzmann transport (12 atoms, 5 bands, 713 irreducible k-points): 24 s on 4 vCPUs (Intel Xeon).", "Together these used 45 vCPU-minutes."]}}